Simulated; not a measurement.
{"property": "XPS core-level shifts at a defect", "host": "wurtzite ZnO", "formula": "ZnO", "space_group": "P6_3mc", "defect": "an interstitial N", "symbol": "N_i(+3)", "charge": 3, "series": ["Core-level shifts of the host's atoms around an interstitial guest in wurtzite ZnO"], "method": "Every value is calculated by DFT, and not measured, in the plane-wave PAW program VASP 6.6.1. The cell has 140 sites, on a lattice from r²SCAN in our DFT code, with one mean-value k-point, a cutoff of 410 eV, a finer grid for the density than usual and the PAW files N, O and Zn. The start is the lowest state of this charge in an earlier search of many sites, shapes and spins, in r²SCAN and HSE06. Its relaxation is in the meta-GGA r²SCAN, as a closed shell. That state's bonds, charges and core levels are used to choose at most three atoms, within 5.5 Å of the defect. On that structure, r²SCAN, the screened hybrid HSE06 and the GGA PBEsol give each one's binding energy as the difference of two total energies (ΔSCF), without and with a whole core hole. Its electron leaves the cell, the valence electrons relax, and the atoms and the other core electrons are held. The hole has no spin, and there is no spin–orbit coupling. Such an energy holds a constant of the PAW file, so only its shift is given, from a reference in the same supercell. Our own code aligns each cell with the perfect one by its far atoms' core levels, and takes out the potential of a charged defect's images, as Kumagai and Oba's point charges (Phys. Rev. B 89, 195205) in the crystal's calculated static permittivity. Bader charges are from critic2, with the smooth valence density summed in the whole density's basins, so they can differ from all-electron ones. The warm-ups start from neutral atoms' density, which in a charged cell draws a harmless warning from VASP's mixer (BRMIX).", "definitions": "A positive shift is to a higher binding energy. It's that between two peaks of one sample, with one Fermi level, in the limit of few defects. A defect that moves the Fermi level also moves all the peaks together, which isn't counted. A charged defect's own potential is counted, with no screening by free carriers or by a nearby defect of the other sign. The initial-state part is from the Kohn–Sham core level in the ground state, and the screening part is the rest, which is negative where the electrons screen the hole better than at the reference. The final state is the one that an SCF with a closed shell reached, and there are no satellites, widths or intensities. Few atoms lie beside a dilute defect, so a shift doesn't show that its peak could be seen. A small v is a vacancy.", "lab_check": "This method missed its lab check, whose mark was a mean miss of 25%. On 36 shifts of a host's atom with one or two known bonds changed, r²SCAN's mean miss was 0.63 eV, or 56% of the measured shifts' mean size (59% in HSE06 and 52% in PBEsol). Of the 34 that were measured at 0.3 eV or more, it gave 33 the right sign and 1 almost no shift, but it gave the smaller shift of Si–H in silicon the wrong sign. All are lines of O, C, Si, Ge or As, so no metal's line was checked, and none was measured at a lone defect in a bulk crystal. They are of the same bond at a surface, at an interface or in a film, where its strain, screening and charge differ. Our shift was too large in 13 of the 14 where our defect was charged (mostly O–H), and too small in 15 of the 22 where it was neutral. On 6 shifts between two forms of a guest, mostly in heavily doped or implanted samples, r²SCAN's mean miss was 2.55 eV (89%), with every sign right. Most of that miss is from two shifts in SiO₂ between forms of opposite charge, which it made about 2.5 times too large.", "known_error": "In our tests in r²SCAN, a cell about twice as large moved 35 shifts at 16 charged defects by a mean 0.02 eV (1.5% of their mean size) and at most 0.08, and 12 shifts at 6 neutral ones by a mean 0.04 eV (6%) and at most 0.15, at a deep defect in silicon. A cutoff of 600 eV with harder PAW files for the light elements moved 20 shifts by a mean 0.01 eV (0.7%). Like atoms' core levels in the perfect cells differ by up to 0.04 eV, and mostly by under 0.01, so a shift of under 0.1 eV means little. Searching 47 defects again, with three times the random moves, found a state that was over 0.1 eV lower at 5 of their 154 stable charges (3%), all in oxides.", "notes": ["In the search for starts, the same atoms had a lower state as another defect, so this one is metastable."], "lines": [{"line": "N 1s", "atom": "N1", "which": "the defect's own N", "neighbours_in_r²SCAN": "2 O at 1.28 Å", "Bader_charge_in_r²SCAN_e": 0.51, "against": "the line of N_O(-1) in the same crystal", "no_value": {"r²SCAN": "With the core hole, the electrons didn't pass our tests of convergence."}}, {"line": "O 1s", "atom": "O2", "which": "the O whose bonds the defect changes most, or one of several such, which is on or near a site of its own, 1.3 Å from the nearest part of the defect", "neighbours_in_r²SCAN": "1 N at 1.28 Å and 1 Zn at 2.16 Å", "Bader_charge_in_r²SCAN_e": -0.7, "against": "the line of O in the perfect crystal", "no_value": {"r²SCAN": "With the core hole, the electrons didn't pass our tests of convergence."}}, {"line": "Zn 2p", "atom": "Zn6", "which": "the Zn whose bonds the defect changes most, or one of several such, which is on or near a site of its own, 2.6 Å from the nearest part of the defect", "neighbours_in_r²SCAN": "4 O at 1.84 to 2.16 Å and 1 Zn at 2.75 Å", "Bader_charge_in_r²SCAN_e": 1.24, "against": "the line of Zn in the perfect crystal", "shift_eV": {"r²SCAN": 2.37, "HSE06": 2.51, "PBEsol": 2.2}, "agreement_between_methods": "The three methods agree on the sign. They span 0.31 eV, or 13% of their mean size.", "parts_in_r²SCAN_eV": {"initial_state": 2.64, "screening": -0.27}, "alignment_and_images_included_in_r²SCAN_eV": 1.08, "reference_sites_in_r²SCAN": [{"neighbours": "4 O at 1.97 to 1.98 Å", "Bader_charge_e": 1.27}]}], "structure_in_r²SCAN": {"shape": "One N lies between the sites, with 2 O at 1.28 Å. Of the host's other atoms, these have drawn apart: O–Zn from 1.97 to 2.82 Å and Zn–O from 1.97 to 2.85 Å.", "largest_force_eV_per_Å": 0.02, "nearest_and_most_shifted_atoms": {"columns": "atom, x, y and z (Å from the defect's middle), Bader charge (e), and initial-state shift (eV; N 1s, O 1s and Zn 2p) from its own site in the perfect crystal, or for one of the defect's own atoms from its reference", "rows": ["N1 0.000 0.000 0.000 +0.51 +9.02", "O2 0.911 0.701 0.568 -0.70 +4.19", "O3 -0.168 -1.145 0.555 -0.70 +4.18", "O4 -2.120 1.212 0.616 -1.24 +1.35", "Zn5 1.199 1.173 -1.930 +1.27 +1.79", "Zn6 1.675 -0.991 1.675 +1.24 +2.64", "O7 1.249 -0.746 -2.135 -1.24 +1.32", "Zn8 -0.438 -1.673 -1.943 +1.27 +1.77", "Zn9 -2.028 1.159 -1.385 +1.31 +0.98", "Zn10 -2.373 -0.541 1.369 +1.26 +1.95", "Zn11 -0.745 2.323 1.382 +1.26 +1.97", "O12 -0.449 2.123 -2.068 -1.26 +1.12", "O13 -2.072 -0.696 -2.055 -1.26 +1.12", "O14 2.932 -1.725 0.546 -1.24 +1.41", "Zn15 2.843 -1.663 -1.434 +1.30 +0.97", "O16 1.243 -0.736 3.443 -1.25 +1.35", "Zn17 3.121 2.271 1.340 +1.24 +2.00", "Zn18 -0.416 -3.882 1.321 +1.24 +2.00"]}, "references": {"N_O(-1)": "One N lies on a 4-fold site of O, with 4 Zn at 1.91 Å."}, "primitive_cell_Å": ["3.2354 0.0000 0.0000", "-1.6177 2.8020 0.0000", "0.0000 0.0000 5.2115"], "supercell_matrix": [[2, 4, -1], [1, -3, -1], [-4, -3, -1]], "nearest_image_Å": 12.4}, "run_times": ["r²SCAN relaxation in VASP, with core levels and a triplet's single point, 2 runs (140 to 141 atoms): 582 to 1,969 s each on 16 vCPUs (AMD EPYC).", "r²SCAN relaxation of the perfect cell in VASP, with core levels (140 atoms): 606 s on 16 vCPUs (AMD EPYC).", "r²SCAN single point in VASP, and its Bader charges in critic2, 3 runs (140 to 141 atoms): 384 to 678 s each on 16 vCPUs (AMD EPYC).", "r²SCAN single points without a core hole and with each, in VASP, from a semilocal warm-up, 4 runs (140 to 141 atoms): 648 to 4,198 s each on 16 vCPUs (AMD EPYC).", "HSE06 single point without a core hole, in VASP, from a semilocal warm-up, 2 runs (140 to 141 atoms): 999 to 1,502 s each on 16 vCPUs (AMD EPYC, Intel Xeon).", "HSE06 single point with a core hole, in VASP, from a semilocal warm-up, 2 runs (140 to 141 atoms): 1,057 to 1,630 s each on 16 vCPUs (Intel Xeon).", "PBEsol single points without a core hole and with each, in VASP, from a semilocal warm-up, 2 runs (140 to 141 atoms): 560 to 819 s each on 16 vCPUs (AMD EPYC).", "PBEsol single point without a core hole, in VASP, from a semilocal warm-up (140 atoms): 241 s on 16 vCPUs (AMD EPYC)."]}